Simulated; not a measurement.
{"formula": "CaMn2I6", "space_group": "P-31m", "property": "refractive index and optical absorption", "method": {"name": "r²SCAN+U+rVV10 by independent particles, moved to HSE06's gap, without excitons, local fields, phonons or spin–orbit coupling", "program": "dft", "known_error": "We have no test on magnets, and in our tests on 54 other crystals with direct gaps over 1.2 eV, it missed the refractive index measured below the gap by 3% on average."}, "notes": ["In a magnet one shift for all transitions is crude, and those within an ion's own shell, which colour many such crystals, are missing. Local fields would lower the index and the absorption most for light polarised perpendicular to its layers. In our tests on four layered semiconductors, that index less the one within the layers was 0.2 to 0.6 too high, so a large birefringence may be half the real one, and a small one many times too small or of the wrong sign. If p, d or f levels of I form a band edge, spin–orbit coupling mixes them, which can brighten a weak or forbidden transition, though not one that parity forbids, and can shrink the spread between polarisations.", "Spin–orbit coupling, which is left out, narrows the band gap by an estimated 0.23 eV, and may move the onsets by as much.", "The onsets share the error of HSE06's gap. We have no test on such magnets, and in our tests on 44 magnetic insulators of 3d metals HSE06 missed the measured gap by 0.7 eV on average.", "The remaining notes are on the crystal's structure and ground state.", "In our tests on five chlorides and bromides, the gap in r²SCAN with a U was up to 1.5 eV too narrow.", "With spin–orbit coupling a gap in r²SCAN+U+rVV10 is usually too narrow, so it needn't be nearer the real one than the gap without.", "r²SCAN+U+rVV10 can choose the wrong magnetic order, or give one to a crystal that really has none."], "caution": "The crystal's structure or ground state is in some doubt; see the notes after the results.", "structure": {"cell": {"a": 7.362, "c": 6.933}, "sites": [["Ca", "1a", 0, 0, 0], ["Mn", "2c", "1/3", "2/3", 0], ["I", "6k", 0.3513, 0, 0.2456]], "relaxed_in": "r²SCAN+U+rVV10 (U = 1.7 eV on Mn)", "starting_structure": "a guess, made by putting other elements into another crystal's structure, and relaxing or resizing it with learned potentials"}, "values": {"refractive_index_at_long_wavelengths": 2.08, "electronic_permittivity": 4.34, "refractive_index_at_589_nm": 2.16, "refractive_index_at_589_nm_by_polarisation": {"across c": 2.17, "along c": 2.13}, "birefringence_at_long_wavelengths": 0.039, "birefringence_at_589_nm": 0.047, "abbe_number": 20, "onset_of_direct_absorption_at_1_per_μm_eV": 4.14, "onset_above_band_gap_eV": 0.37, "onset_of_direct_absorption_at_10_per_μm_eV": 4.55, "direct_absorption_at_589_nm_per_μm": 0, "efficiency_of_an_ideal_solar_cell_0.5_μm_thick_by_direct_absorption_percent": 0.0}, "ground_state": {"method": "r²SCAN+U+rVV10", "program": "dft", "energy_above_hull_meV_per_atom": 11, "magnetic_order": "antiferromagnetic"}, "notes_on_the_results": {"notes": ["Every transition is moved up by 0.53 eV, which makes the least direct gap 3.85 eV, as in HSE06. The band gap in HSE06 is 3.78 eV, and without phonons nothing is absorbed between the two.", "The transition across r²SCAN+U+rVV10's least direct gap is forbidden or nearly so: its Kane energy 2|p|²/m is under 0.01 eV. The first transition at that point whose mean Kane energy is 1 eV or more lies 0.92 eV higher.", "Some polarisation reaches 1 per μm at 4.03 eV, and at 4.27 eV all of them do, a spread of 0.24 eV. By axis, it is first reached at 4.27 eV across c and 4.03 eV along c.", "Up to 11 eV, the mean ε₂, smoothed by 0.1 eV, has a peak of 7.7 at 7.3 eV.", "The remaining notes are on the crystal's structure and ground state.", "The ground state's band edges weren't searched for again with spin–orbit coupling, so its gap with that may be too wide."]}, "run_times": {"this_property": ["HSE06 single point with band energies (18 atoms, 12 k-points, bands at 5 k-points, spin-polarised): 94 s on 32 vCPUs (Intel Xeon).", "r²SCAN+U+rVV10 single point with independent-particle optics (18 atoms, 75 k-points, 282 bands, k·p interpolation between the k-points, spin-polarised): 3.4 min on 16 vCPUs (Intel Xeon).", "r²SCAN+U+rVV10 single point with independent-particle optics (18 atoms, 75 k-points, 1 k-point for the optics, 74 empty bands, spin-polarised): 60 s on 16 vCPUs (Intel Xeon).", "Together these used 2.0 vCPU-hours."]}}